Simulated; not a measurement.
{"formula": "BaCuAs", "space_group": "P6_3/mmc", "property": "phonon spectrum", "method": {"name": "harmonic phonons by finite displacements in r²SCAN+rVV10", "program": "The DFT code for the forces and phonopy 4.13 for the interpolation, with our own scripts for the force constants and sums", "known_error": "In our tests on crystals that r²SCAN makes metals without moments, the entropy at 298 K was typically 2% from the measured one and at worst 13% too low (13 crystals), the highest optical frequency at Γ, without any longitudinal shift, typically 4% and at worst 14% (14), and the zone's boundary wasn't tested."}, "notes": ["The force constants are from frozen waves at 8 distinct wavevectors, on a superlattice that is at least 17 Å across.", "The electrons are smeared by 0.15 eV, which weakens any anomaly that comes from the Fermi surface.", "The sums over the modes are given whether or not the crystal survives to each temperature, and leave out anharmonicity, thermal expansion and the electrons' part.", "The k-points can move a metal's low modes far: in our tests a denser mesh raised one by half in one metal, and made a large imaginary one real in another.", "An instability that the Fermi surface causes between the calculated wavevectors could be missed, as could a weak one to a uniform strain.", "The Debye temperature is that of a Debye spectrum with the same mean frequency, and can lie far from the usual one, which rests on the sound waves.", "The dispersion's lines are in the reciprocal axes of the conventional cell, and run from Γ up to the wave that doubles the primitive cell. A point with * is interpolated, which is least sure for the lowest branches, and can make a real mode imaginary."], "caution": "Some of these results are doubtful; see the notes after them.", "values": {"has_imaginary_modes": false, "highest_frequency_cm-1": 200, "optical_frequencies_at_gamma_cm-1": [73, 73, 78, 78, 103, 103, 110, 120, 124, 127, 139, 177, 177, 180, 180], "frequencies_at_zone_boundary_cm-1": {"A": [42, 42, 42, 42, 68, 68, 96, 96, 96, 96, 126, 126, 150, 150, 178, 178, 178, 178], "M": [65, 70, 79, 80, 81, 95, 96, 107, 108, 119, 125, 132, 139, 148, 184, 185, 187, 189], "L": [76, 76, 78, 78, 86, 86, 95, 95, 118, 118, 128, 128, 145, 145, 184, 184, 188, 188]}, "dispersion_cm-1": {"(ζ, 0, 0)": {"ζ = 0": [0, 0, 0, 73, 73, 77, 77, 103, 103, 110, 120, 124, 127, 139, 177, 177, 180, 180], "ζ = 1/8*": [27, 28, 49, 74, 75, 82, 84, 103, 108, 113, 119, 124, 124, 137, 179, 182, 182, 185], "ζ = 1/4": [50, 51, 76, 77, 85, 89, 90, 102, 115, 117, 120, 126, 128, 132, 183, 186, 186, 194], "ζ = 3/8*": [64, 66, 76, 80, 80, 94, 99, 106, 110, 123, 125, 130, 131, 139, 186, 186, 188, 192], "ζ = 1/2": [65, 70, 79, 80, 81, 95, 96, 107, 108, 119, 125, 132, 139, 148, 184, 185, 187, 189]}, "(ζ, ζ, 0)": {"ζ = 0": [0, 0, 0, 73, 73, 77, 77, 103, 103, 110, 120, 124, 127, 139, 177, 177, 180, 180], "ζ = 1/6*": [58, 59, 75, 79, 82, 95, 97, 106, 113, 117, 122, 126, 129, 131, 183, 184, 189, 196], "ζ = 1/4": [73, 75, 78, 80, 83, 100, 107, 109, 109, 121, 126, 129, 135, 137, 175, 177, 197, 198], "ζ = 1/3*": [77, 77, 80, 82, 90, 90, 109, 110, 114, 114, 128, 128, 141, 141, 171, 171, 200, 200], "ζ = 1/2": [65, 70, 79, 80, 81, 95, 96, 107, 108, 119, 125, 132, 139, 148, 184, 185, 187, 189]}, "(0, 0, ζ)": {"ζ = 0": [0, 0, 0, 73, 73, 77, 77, 103, 103, 110, 120, 124, 127, 139, 177, 177, 180, 180], "ζ = 1/8*": [11, 11, 19, 68, 68, 82, 82, 102, 102, 105, 123, 125, 127, 143, 177, 177, 180, 180], "ζ = 1/4*": [22, 22, 37, 60, 60, 87, 87, 93, 101, 101, 124, 127, 133, 149, 177, 177, 179, 179], "ζ = 3/8*": [32, 32, 52, 52, 54, 81, 92, 92, 99, 99, 125, 127, 143, 152, 178, 178, 179, 179], "ζ = 1/2": [42, 42, 42, 42, 68, 68, 96, 96, 96, 96, 126, 126, 150, 150, 178, 178, 178, 178]}}, "density_of_states": {"bin_width_cm-1": 20, "percent_of_modes": [0, 1, 4, 16, 17, 18, 20, 3, 4, 18, 0]}, "mean_frequency_cm-1": 119, "mean_frequency_by_element_cm-1": {"Ba": 89, "Cu": 126, "As": 144}, "debye_temperature_of_the_mean_frequency_K": 229, "widest_gap_cm-1": 19, "branch_groups": [{"branches": 14, "range_cm-1": [0, 152], "kinetic_energy_percent": {"Ba": 42, "Cu": 36, "As": 22}}, {"branches": 4, "range_cm-1": [171, 200], "kinetic_energy_percent": {"As": 72, "Cu": 25}}], "zero_point_energy_meV_per_atom": 22.2, "vibrational_free_energy_meV_per_atom": {"50 K": 21, "100 K": 16, "200 K": -10, "298 K": -47, "600 K": -204, "1000 K": -473}, "vibrational_entropy_J_per_K_mol_atoms": {"50 K": 5.5, "100 K": 16.2, "200 K": 31.3, "298 K": 40.8, "600 K": 57.9, "1000 K": 70.6}, "isochoric_heat_capacity_J_per_K_mol_atoms": {"50 K": 11.0, "100 K": 19.4, "200 K": 23.3, "298 K": 24.2, "600 K": 24.8, "1000 K": 24.9}, "isochoric_specific_heat_at_298_K_J_per_g_K": 0.263, "mean_on_site_force_constant_N_per_m": {"Ba": 69, "Cu": 63, "As": 100}, "rms_displacement_along_one_axis_at_298_K_Å": {"Ba": 0.095, "Cu": 0.101, "As": 0.089}, "rms_displacement_along_one_axis_at_0_K_Å": {"Ba": 0.039, "Cu": 0.048, "As": 0.042}, "rms_displacement_by_axis_at_298_K_Å": {"Ba": {"c": 0.095, "perpendicular to c": 0.094}, "Cu": {"c": 0.103, "perpendicular to c": 0.1}, "As": {"c": 0.104, "perpendicular to c": 0.08}}}, "structure": {"cell": {"a": 4.315, "c": 9.19}, "sites": [["Ba", "2a", 0, 0, 0], ["Cu", "2c", "1/3", "2/3", 0.25], ["As", "2d", "1/3", "2/3", 0.75]], "relaxed_in": "r²SCAN+rVV10", "starting_structure": "a calculated one from the Materials Project"}, "ground_state": {"method": "r²SCAN+rVV10", "program": "dft", "energy_above_hull_meV_per_atom": 0, "magnetic_order": "none"}, "notes_on_the_results": {"notes": ["The zone's boundary is listed only where a wave doubles the cell. The softest mode there has 52% of its kinetic energy on Ba, 24% on As and 23% on Cu, and moves the atoms mostly perpendicular to c.", "It's calculated as a metal, without LO–TO splitting, so if the real crystal has a gap, the top of each band of modes may be too low."]}, "run_times": {"this_property": ["r²SCAN+rVV10 single point (6 atoms, 864 k-points): 18 s on 4 vCPUs (AMD EPYC).", "r²SCAN+rVV10 single point, 27 runs: from 21 s (6 atoms, 864 k-points) to 2.3 min (24 atoms, 216 k-points) on 16 vCPUs, summing to 33 min.", "phonopy, phonon spectrum and thermal properties from given force constants (6 atoms): 1 s on 4 vCPUs (Intel Xeon).", "phonopy, phonon density of states from given force constants (6 atoms): 1 s on 4 vCPUs (Intel Xeon).", "phonopy, phonon dispersion from given force constants (6 atoms): 1 s on 4 vCPUs (Intel Xeon).", "Together these used 8.7 vCPU-hours."]}}